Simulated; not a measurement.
{"formula": "CoPdPtAu", "space_group": "P4mm", "property": "magnetocrystalline anisotropy and orbital moments", "method": {"name": "r²SCAN with spin–orbit coupling, in the projected form, by second variation, summed by tetrahedra", "program": "dft", "known_error": "On 20 ferromagnetic metals in our tests, given their measured structures and orders, it had the measured easy direction for 16 and the anisotropy constant within a factor of two for 10, but another order can reverse its sign. r²SCAN has no unique form for spins that can tilt. On 60 random magnets with small cells, in the DFT code but with smearing, older PAW data and coarser k-meshes, the spin–orbit part in its multicollinear form, which we trust less, differed from the projected form's by a median of 21%, and had the other sign for 6. In the projected form, second variation came within 10% of self-consistent runs for 56 of the 58 of those that had both."}, "notes": ["With so heavy an element, second variation can be a third off a self-consistent result.", "The anisotropy is for 0 K, and includes the dipolar energy. We haven't tested the orbital moments against measurements.", "The remaining notes are on the crystal's structure and ground state.", "r²SCAN puts the magnetic metals Cr, Fe and Co too low in energy beside many of their compounds, so one that has been made can seem unstable, most of all where that element is among its competing phases.", "r²SCAN can give a metal moments that are too large, or that the real one lacks, and can choose the wrong order."], "caution": "The crystal's structure or ground state is in some doubt; see the notes after the results.", "structure": {"cell": {"a": 2.789, "c": 7.648}, "sites": [["Co", "1a", 0, 0, 0], ["Pd", "1b", 0.5, 0.5, 0.2235], ["Pt", "1b", 0.5, 0.5, 0.781], ["Au", "1a", 0, 0, 0.4978]], "relaxed_in": "r²SCAN", "starting_structure": "a calculated one from the Alexandria database"}, "values": {"anisotropy_constant_MJ_per_m3": 0.63, "anisotropy_energy_meV_per_magnetic_atom": 0.24, "easy_axis": "c", "direction_is_clear_of_the_k_point_error": true, "orbital_moments_μB": {"spins along c": {"Co": 0.075, "Pd": 0.036, "Pt": 0.088}, "spins along a": {"Co": 0.055, "Pd": 0.028, "Pt": 0.104}}}, "ground_state": {"method": "r²SCAN", "program": "dft", "energy_above_hull_meV_per_atom": 73, "magnetic_order": "antiferromagnetic", "kind_of_order_is_decided_in_this_method": false}, "notes_on_the_results": {"notes": ["In the calculated order, spins are parallel out to 6.24 Å, and opposed in all of the Co–Co pairs at 7.65 Å and in none at 7.89 Å. The real crystal's pattern can be another.", "Spin–orbit coupling is added to the collinear state by second variation. In r²SCAN the spin moments within atomic spheres are Co ±2.31, Pd ±0.27, Pt ±0.33 μB. The magnetic atoms are taken to be those of Co.", "The easy axis is c. Spins at right angles to it, along a, cost 0.236 meV per magnetic atom more, so K = 0.63 MJ/m³, to within about 0.08 from the k-points and how they are summed.", "In meV per magnetic atom, the energy along a less that along c is made of +0.273 from spin–orbit coupling in second variation with smearing, +0.059 from removing the smearing and −0.096 from the dipolar fields between the atoms (without a sample's shape). Half the change in each element's spin–orbit energy is Co +0.155, Pd +0.006, Pt +0.197, Au −0.052. That splits what two elements cause together equally between them, and would add up to the first part if second order were exact.", "Orbital moments are means over a site's atoms, projected on orthogonalised (Löwdin) atomic orbitals, in second variation, and positive where parallel to the atom's spin.", "The dipolar part is summed over the spin density of the run without spin–orbit coupling. It leaves out each atom's field on itself, taking an atom to be all the points that lie nearest to it.", "In its projected form, r²SCAN sees the spin density only along the direction that is being tested, so a tilt of the spins away from that direction has no exchange field.", "The finest k-mesh has 13,689 points. The directions' energies are summed on it by tetrahedra, which have no smearing but converge more slowly with the k-mesh. The density, the spin and orbital moments and the elements' shares have a Gaussian smearing of 0.1 eV. The PAW data and the cutoff, of 627 eV, are the defaults of the DFT code.", "The remaining notes are on the crystal's structure and ground state.", "The magnetic order is undecided, since the lowest states are too close to rank with confidence.", "Against the structure on which the magnetic orders were first compared, the lowest one's relaxation strains the crystal by up to 1.8%."]}, "run_times": {"this_property": ["r²SCAN single point (8 atoms, 507 k-points, spin-polarised): 56 s on 4 vCPUs (Intel Xeon).", "NumPy and SciPy, dipolar sum over the spin density: 4 s on 4 vCPUs (Intel Xeon).", "r²SCAN single point with force-theorem magnetic anisotropy, continued from the converged state, 2 runs (8 atoms, 507 k-points, spin-polarised): 12 min (4,056-point k-mesh for the non-self-consistent bands) and 32 min (13,689-point k-mesh for the non-self-consistent bands) on 4 vCPUs (Intel Xeon).", "Together these used 3.1 vCPU-hours."]}}